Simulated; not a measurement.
{"formula": "Ga3AlP4", "space_group": "P-43m", "property": "a dopant's or impurity's charge states, levels and formation energy", "of": {"defect": "interstitial Ni"}, "series": ["Guests between the atoms in Ga3AlP4 (P-43m)", "Ni between the atoms in different crystals"], "results": {"r²SCAN": {"method": {"name": "r²SCAN supercell at one k-point, searched from several starting structures in PBEsol, corrected for its size, and set against HSE06's band edges, with the energies of the states that are stable or nearly so from a larger supercell of 96 atoms", "program": "VASP 6.6.1 for the supercells and the alignment of the band edges, and our DFT code for the host's permittivities, gap in HSE06 and competing phases, with our own scripts for the search, the relaxations and the size correction", "known_error": "As it's run here, against 10 measured levels of interstitials (all in Si or Ge), this method was 0.08 eV off on average, or 7% of the gap (18% at worst), where guessing mid-gap is 27% off. Any that it didn't find in the gap (2) count as at its edge. That passed our mark. The tests of the method as it's run here weren't blind: the calculation, and our rules for which values count, were refined after results on those cases had been seen, though nothing was fitted to them. Formation energies were checked only for 8 interstitial 3d metals in Si, and were 0.43 eV (16%) from measured ones on average, and mostly too low.", "formation_energies": "They are VASP's, all raised by 0.02 eV, which is our DFT code's difference from it on single points at a charge of 0, each with its own elements. That is because VASP's PAW files here are lighter."}, "values": {"host_band_gap_in_HSE06_eV": 2.29, "stable_charges": [1, 0], "transition_levels": [{"charges": "+1/0", "above_valence_band_eV": 0.58, "below_conduction_band_eV": 1.71}], "formation_energy_with_fermi_level_at_valence_band_top_eV": {"+3": 2.11, "+2": 1.25, "+1": 1.22, "0": 1.8, "-1": 4.41, "-2": 7.13}, "formation_energy_with_fermi_level_in_mid_gap_eV": 1.8, "growth_for_these_energies": {"favours_the_defect": "most", "chemical_potentials_from_elements_at_0_K_eV": {"Ni": -0.47}, "in_equilibrium_with": ["solid Ni₂P from Alexandria", "solid NiAl from the Materials Project", "solid AlP from the Materials Project"]}, "unpaired_electrons": {"+1": 1, "0": 0}}, "bader_charges": {"method": "Bader's partition of r²SCAN's density in our DFT code, on VASP's structures and spins, in units of e. They are usually much smaller than formal charges.", "by_the_cell's_charge": {"+1": {"guest": 0.2, "nearest_neighbours": [{"element": "Ga", "count": 2, "mean_charge": 0.9, "in_the_perfect_crystal": 0.92}, {"element": "Al", "count": 1, "mean_charge": 2.22, "in_the_perfect_crystal": 2.21}, {"element": "P", "count": 3, "mean_charge": -1.22, "in_the_perfect_crystal": -1.24}]}, "0": {"guest": 0.0, "nearest_neighbours": [{"element": "Ga", "count": 2, "mean_charge": 0.89, "in_the_perfect_crystal": 0.92}, {"element": "Al", "count": 1, "mean_charge": 2.22, "in_the_perfect_crystal": 2.21}, {"element": "P", "count": 3, "mean_charge": -1.26, "in_the_perfect_crystal": -1.24}]}}}, "second_code": {"method": "Our DFT code repeated the stable states in r²SCAN as single points on VASP's structures and spins, with its own PAW files and its own energies of the elements. It then searched each for a lower electronic state, with the spin free and the atoms held. The structures, the band edges, any change in a larger supercell and any hydrogen-like estimate are taken from the first calculation, so those aren't checked.", "levels_above_valence_band": {"(+1/0)": {"VASP_eV": 0.58, "dft_eV": 0.61, "difference_as_percent_of_the_gap": 1.2}}, "formation_energy_from_the_elements_in_mid_gap": {"VASP_eV": 1.3, "dft_eV": 1.33, "difference_as_percent": 1.8}, "search_by_charge": {"+1": "It found no state more than 0.05 eV lower.", "0": "It found no state more than 0.05 eV lower."}}, "g0w0": {"method": "Our DFT code ran G₀W₀ from r²SCAN, without spin–orbit coupling, on the host's own cell, with a k-mesh of 3×3×3, and on the defect's closed shells, with the supercell's 48 sites and one k-point. A closed shell's quasiparticle gives the level with the atoms held, and our own code corrects that for the cell's size, taking its charge as a point. VASP's energy of the relaxation that follows is added where an electron leaves, and subtracted where one arrives. A level that takes several electrons at once is the mean of its steps. These levels weren't converged in the cell's size or checked against measurements, and a d or f level can depend strongly on the functional from which G₀W₀ starts.", "host's_gap_eV": 2.5, "levels": {"(+1/0)": {"r²SCAN's_level_as_percent_of_HSE06's_gap": 25, "G₀W₀'s_level_above_its_valence_band_eV": 0.81, "as_percent_of_its_gap": 32, "steps": [{"from_charge": 0, "to_charge": 1, "G₀W₀'s_level_with_the_atoms_held_eV": 0.54, "r²SCAN's_relaxation_energy_eV": 0.16, "change_in_a_larger_supercell_eV": 0.11}]}}}}, "HSE06": {"method": {"name": "HSE06 supercell at one k-point, with the atoms relaxed from where r²SCAN left them after a search in PBEsol, and also from where the other hybrid did, and corrected for its size, with r²SCAN's changes of energy in a larger supercell of 96 atoms", "program": "Our DFT code, after the semilocal runs in VASP 6.6.1, with our own scripts for the search, the relaxations and the size correction", "known_error": "As it's run here, against 9 measured levels of interstitials (all in Si or Ge), this method was 0.13 eV off on average, or 12% of the gap (28% at worst), where guessing mid-gap is 26% off. Any that it didn't find in the gap (2) count as at its edge. That missed our pass mark, since it lacked over a fifth of the levels. It gave no value for 1 more. The tests of the method as it's run here weren't blind: the calculation, and our rules for which values count, were refined after results on those cases had been seen, though nothing was fitted to them."}, "values": {"host_band_gap_eV": 2.29, "stable_charges": [1, 0], "transition_levels": [{"charges": "+1/0", "above_valence_band_eV": 1.0, "below_conduction_band_eV": 1.29}], "capture_of_a_carrier": {"charge_before": 1, "captures": "electron", "zero_phonon_line_eV": 1.29, "relaxation_energy_eV": 0.19, "mean_phonon_energy_meV": 27, "huang_rhys_factor": 7.1, "classical_barrier_to_nonradiative_capture_eV": 1.54, "emission_peak_if_radiative_eV": 1.09, "emission_width_at_300_K_eV": 0.25}}}, "DD-RSH-CAM": {"method": {"name": "DD-RSH-CAM supercell at one k-point, with the atoms relaxed from where r²SCAN left them after a search in PBEsol, and also from where the other hybrid did, and corrected for its size, with r²SCAN's changes of energy in a larger supercell of 96 atoms", "program": "Our DFT code, after the semilocal runs in VASP 6.6.1, with our own scripts for the search, the relaxations and the size correction", "known_error": "As it's run here, against 9 measured levels of interstitials (all in Si or Ge), this method was 0.23 eV off on average, or 20% of the gap (54% at worst), and mostly too high, where guessing mid-gap is 26% off. Any that it didn't find in the gap (2) count as at its edge. That missed our pass mark, since it lacked over a fifth of the levels. It gave no value for 1 more. The tests of the method as it's run here weren't blind: the calculation, and our rules for which values count, were refined after results on those cases had been seen, though nothing was fitted to them."}, "values": {"stable_charges": null, "transition_levels": null}}}, "formation_energy_from_the_elements_in_mid_gap": {"about": "The guest comes from its element at 0 K, and any atom that it replaces returns to its own, so no compound limits their chemical potentials. The Fermi level is in the middle of HSE06's gap, and each method has its own lowest charge there. The elements have r²SCAN's structures and magnetic orders in each method, but for weak moments and moves worth under 0.05 eV, and any change that r²SCAN found in a larger supercell is added in each. Unless it's noted otherwise, the r²SCAN and rev-vdW-DF2 values are VASP's, shifted by our DFT code's difference from it on single points in r²SCAN. The HSE06 value comes from the same code and supercells as its levels, with no dispersion forces. The rev-vdW-DF2 value comes from single points in VASP on r²SCAN's structures and spins, at each charge within 0.5 eV of the lowest in r²SCAN. HSE06's and rev-vdW-DF2's formation energies haven't been checked against measurements. HSE06's value rests on elemental Ni, and a hybrid is poorly suited to a magnetic metal.", "r²SCAN": {"program": "VASP, shifted towards our DFT code", "charge": 0, "energy_eV": 1.33}, "HSE06": {"program": "our DFT code", "charge": 0, "energy_eV": 1.12, "by_charge_with_fermi_level_at_valence_band_top_eV": {"+1": 0.12, "0": 1.12}}, "rev-vdW-DF2": {"program": "VASP, shifted towards our DFT code", "charge": 0, "energy_eV": 1.24}, "agreement": {"on_the_sign": "they agree", "spread_eV": 0.21, "spread_as_percent_of_the_mean_size": 17}}, "explaining_quantities": {"about": "These are for the first supercell, and the charges that came out stable, except those whose energy is only an estimate. Each functional relaxes from the last one's structure, and stops once it's predicted to gain under 8 meV more (16 in r²SCAN, after its first step), so distances may be a few hundredths of an Å off its own minimum, or still the last one's. One k-point can split bonds that should be equal, by as much as 6% for a soft centre in a narrow gap, and so a splitting of that size doesn't show a real distortion. A guest's move off its site may be false too. Orbitals are Kohn–Sham ones at the supercell's one k-point, which misses the band edges, and count from that functional's own valence-band top with no correction for the cell's charge, so they aren't transition levels. The nearest atoms needn't all be bonded.", "host_band_edges_on_r²SCAN's_structure_with_the_mean_potentials_aligned": {"r²SCAN": {"valence_band_top_eV": 0.0, "conduction_band_bottom_eV": 1.89}, "HSE06": {"valence_band_top_eV": -0.26, "conduction_band_bottom_eV": 2.03}}, "host_static_permittivity_in_r²SCAN_principal_values": [10.9, 10.9, 10.9], "r²SCAN": {"moments_and_shares": "within VASP's atomic spheres", "by_charge": {"+1": {"no_atom_moved_in_this_functional": true, "nearest_atoms_Å": {"P": [2.23, 2.3, 2.31], "Ga": [2.52, 2.52], "Al": [2.59]}, "largest_move_of_a_host_atom_Å": 0.08, "the_cell's_moment_μB": 1, "moment_on_the_guest_μB": 0.61, "highest_filled_orbital": {"eV": -0.26, "percent_on_the_guest": 65}, "lowest_empty_orbital": {"eV": 0.37, "percent_on_the_guest": 68}}, "0": {"no_atom_moved_in_this_functional": true, "nearest_atoms_Å": {"P": [2.25, 2.31, 2.32, 2.8], "Ga": [2.47, 2.48], "Al": [2.58]}, "largest_move_of_a_host_atom_Å": 0.08, "the_cell's_moment_μB": 0, "highest_filled_orbital": {"eV": 0.3, "percent_on_the_guest": 68}, "lowest_empty_orbital": {"eV": 1.99, "percent_on_the_guest": 14}}}}, "HSE06": {"moments_and_shares": "Hirshfeld's and Voronoi's, in our DFT code", "by_charge": {"+1": {"nearest_atoms_Å": {"P": [2.39, 2.39, 2.41, 2.41], "Al": [2.76, 2.78], "Ga": [2.79, 2.79, 2.79, 2.79]}, "largest_move_of_a_host_atom_Å": 0.07, "the_cell's_moment_μB": 1, "moment_on_the_guest_μB": 0.9, "highest_filled_orbital": {"eV": -0.51, "percent_on_the_guest": 20}, "lowest_empty_orbital": {"eV": 2.04, "percent_on_the_guest": 58}}, "0": {"nearest_atoms_Å": {"P": [2.25, 2.31, 2.32], "Ga": [2.48, 2.48], "Al": [2.56]}, "largest_move_of_a_host_atom_Å": 0.08, "the_cell's_moment_μB": 0, "highest_filled_orbital": {"eV": 0.13, "percent_on_the_guest": 41}, "lowest_empty_orbital": {"eV": 2.45, "percent_on_the_guest": 6}}}}, "DD-RSH-CAM": {"moments_and_shares": "Hirshfeld's and Voronoi's, in our DFT code", "by_charge": {"+2": {"is_settled": false, "nearest_atoms_Å": {"P": [2.35, 2.4, 2.42, 2.44], "Ga": [2.79, 2.81, 2.88, 2.89], "Al": [2.84, 2.85]}, "largest_move_of_a_host_atom_Å": 0.12, "the_cell's_moment_μB": 2, "moment_on_the_guest_μB": 1.75, "highest_filled_orbital": {"eV": -0.73, "percent_on_the_guest": 1}, "lowest_empty_orbital": {"eV": 2.03, "percent_on_the_guest": 37}}, "+1": {"is_settled": false, "nearest_atoms_Å": {"P": [2.4, 2.4, 2.41, 2.42], "Al": [2.76, 2.79], "Ga": [2.79, 2.8, 2.8, 2.8]}, "largest_move_of_a_host_atom_Å": 0.07, "the_cell's_moment_μB": 1, "moment_on_the_guest_μB": 0.99, "highest_filled_orbital": {"eV": -0.58, "percent_on_the_guest": 8}, "lowest_empty_orbital": {"eV": 2.47, "percent_on_the_guest": 6}}, "-1": {"is_settled": false, "nearest_atoms_Å": {"P": [2.4, 2.41, 2.42, 2.42], "Al": [2.73, 2.74], "Ga": [2.75, 2.76, 2.77, 2.82]}, "largest_move_of_a_host_atom_Å": 0.1, "the_cell's_moment_μB": 1, "moment_on_the_guest_μB": 0.96, "highest_filled_orbital": {"eV": 2.02, "percent_on_the_guest": 6}, "lowest_empty_orbital": {"eV": 2.67, "percent_on_the_guest": 1}}}}}, "structure": {"host": {"relaxed_in": "r²SCAN", "relaxed_by": "our DFT code", "cell": {"a": 5.459}, "sites": [["Ga", "3c", 0, 0.5, 0.5], ["Al", "1a", 0, 0, 0], ["P", "4e", 0.25, 0.25, 0.25]], "starting_structure": "an ordered model of a disordered alloy, made by putting other elements into a structure from the Materials Project or the Crystallography Open Database and relaxing it with the learned potential PET-OMat"}, "defect_in_r²SCAN": {"supercell_vectors_Å": [[-5.459, -5.459, 5.459], [-5.459, 5.459, 5.459], [-5.459, 0.0, -10.919]], "the_16_nearest_atoms_from_the_guest_by_charge_Å": {"+1": [["P", -1.65, 1.06, 1.06], ["P", 1.13, 1.05, -1.7], ["P", 1.14, -1.71, 1.05], ["Ga", -0.18, -0.32, 2.49], ["Ga", -0.19, 2.5, -0.31], ["Al", 2.56, -0.3, -0.29], ["P", -1.57, -1.66, -1.66], ["Al", -2.98, -0.32, -0.32], ["Ga", -0.22, -3.09, -0.32], ["Ga", -0.24, -0.32, -3.09], ["P", 1.16, 1.07, 3.8], ["P", 1.17, 3.8, 1.08], ["P", 3.89, 1.07, 1.06], ["Ga", 2.53, 2.42, 2.43], ["P", -1.6, 3.78, -1.68], ["P", -1.58, -1.68, 3.8]], "0": [["P", -1.64, 1.08, 1.09], ["P", 1.17, 1.04, -1.7], ["P", 1.17, -1.7, 1.05], ["Ga", -0.2, 2.45, -0.29], ["Ga", -0.21, -0.29, 2.45], ["Al", 2.54, -0.3, -0.3], ["P", -1.54, -1.66, -1.66], ["Al", -2.93, -0.3, -0.3], ["Ga", -0.2, -0.3, -3.07], ["Ga", -0.2, -3.07, -0.3], ["P", 1.17, 1.06, 3.8], ["P", 1.17, 3.79, 1.07], ["P", 3.9, 1.06, 1.07], ["Ga", 2.53, 2.42, 2.43], ["P", -1.56, 3.78, -1.68], ["P", -1.56, -1.68, 3.8]]}}}, "notes": {"on all the methods": ["Charges from +4 to −2 were calculated, in a supercell of 48 atoms whose images lie 9.5 Å apart. There, at one mean-value k-point, away from Γ, VASP relaxed 156 defect structures with PBEsol, and then, with r²SCAN, the best at each charge that the defect held. A relaxation stops, often at its first step in the second functional, once it is predicted to gain under 4 meV more in the first or 8 meV in the second (16 after its first step), and that gain is counted. One that runs out of steps may have up to 50 meV left. The size correction (after Kumagai and Oba) uses a static permittivity of 10.9. Of the structures in PBEsol, 92 began from random places, at charges of +2, +1, 0, −1 and −2, and 15 of these came to no usable end. An earlier best structure at each such charge was also relaxed further in PBEsol, towards a tolerance of 0.2 meV. Where PBEsol left other forms near the best there, the lowest few were relaxed in r²SCAN too. Last, ten in PBEsol began from the best structure of a nearby charge. That stage found no clearly lower state that is counted. Since the first supercell's size can decide between close structures, three more of them, at charges of +1 and 0, were relaxed in r²SCAN in a larger one too. No clearly lower state came of that.", "Only its likeliest places and some random ones were calculated, so a lower one may have been missed.", "A guest that takes a host atom's site, and leaves that atom between the others, can count as this defect too, but the search often misses such forms. The values aren't compared with those of the two as separate defects, which may cost less.", "Every value leaves out spin–orbit coupling, which in r²SCAN narrows the host's gap by 0.02 eV (1%).", "The host was relaxed with its symmetry kept. On a coarser k-mesh that both codes took, VASP's gap with the supercell's PAW files differs from our DFT code's in HSE06 by +0.000 eV (+0.0%), and in DD-RSH-CAM by +0.007 eV (+0.3%).", "DD-RSH-CAM's share of exact exchange comes from the electronic permittivity in r²SCAN, and wasn't made self-consistent. Fitted to the screening in the random-phase approximation on r²SCAN's bands, its inverse range is 1.25 Å⁻¹.", "The search can still miss a lower structure. In 91 settled defects of a random sample, twelve further random starting structures at each charge that they held lowered the least energy at some Fermi level by over 0.1 eV in 11, in r²SCAN's first supercell. The median of those falls was 0.4 eV (17% of the gap), and the largest 1.9 eV. Counting unstable charges too, 27 of 424 states fell by over 0.1 eV. This record's search had one more round than was tested there, and how often that still misses a structure wasn't measured.", "To scale any error here, 0.1 eV is 4.4% of this crystal's gap in HSE06. The tests and other runs of ours that the methods' notes cite mostly used earlier builds of the programs."], "on r²SCAN": ["Aligned by the mean electrostatic potential, HSE06's valence-band top lies 0.26 eV below r²SCAN's, and its conduction-band bottom 0.14 eV above r²SCAN's, whose gap is 1.89 eV with the supercell's settings. Unless it is said below, a deep level stays put while those edges move, so its depth changes by that edge's shift.", "With r²SCAN, VASP also relaxed the states that are stable or nearly so in a larger supercell, of 96 atoms whose images lie 13.4 Å apart, and corrected them likewise. That changed their energies by −0.26 eV at +2, −0.10 eV at +1, +0.01 eV at 0 and +0.11 eV at −1. The results include those changes, while the structures and the relaxation that follows a capture are the first cell's. Any other charge takes the change of the nearest one that was repeated. Counting from the valence-band top, the first cell alone gave (+1/0) at 0.47 eV. A still larger cell might move (+1/0) by up to as much again, either way.", "No negative state was found to be stable in the gap (though the crossing (0/−1) lies only 0.32 eV inside the conduction band).", "At a charge of +1, with one unpaired electron and 72% of the atoms' spin on one Ni, it has 3 P at 2.23 to 2.31 Å, 2 Ga at 2.52 Å and 1 Al at 2.59 Å. At a charge of 0, it has 3 P at 2.25 to 2.32 Å, 2 Ga at 2.48 Å and 1 Al at 2.58 Å.", "At a charge of −2 it or the atoms near it can rearrange, but the best such structure that was found misses being stable by 0.76 eV where it comes nearest: it has 4 P at 2.39 Å, 2 Al at 2.68 Å and 4 Ga at 2.71 to 2.77 Å.", "These energies put the crystal 3 meV per atom above its competing phases of other formulas, which is within the functional's error, so it is taken as level with them, which narrows the chemical potentials' range or fixes them. From its element at 0 K, whatever else that would form, it costs 0.47 eV less.", "Of that relaxation, 0.04 eV is the correction for the cell's size, mostly for the ions' polarisation beyond it. The motion and its forces are only those within the cell. By the forces that set off that motion, the phonons' mean energy is 35 meV, and so the Huang–Rhys factor is 3.8. That makes the band 0.16 eV wide at half its height in the cold, and 0.21 eV at 300 K. The two states' parabolas cross 4.7 eV up, which is the classical barrier to capture without light. Any error in HSE06's gap passes into these energies. Stiff modes rule the phonons' mean energy, so the Huang–Rhys factor is a lower bound. This isn't the light of a transition within Ni's own d or f shells, which wasn't calculated. In our tests of an earlier version of this method in GaN, emission peaks were 0.15 to 0.9 eV too low, or 4 to 26% of its gap.", "Where Ni has a partly filled d or f shell, its levels are less sure, since r²SCAN misplaces such a shell.", "At a charge of −1, where it isn't stable, the last carriers may be the band's own, which only so small a cell holds near the defect. The size correction reaches 1.7 eV in the first supercell, so the energy at a charge of +3 is less sure.", "The chemical potentials rest on energies at 0 K in r²SCAN, by our DFT code, of the elements, the host and any competing phases, each relaxed within its symmetry and searched for lower magnetic states in small cells. Those phases were picked from lists of known and predicted crystals by earlier calculations and learned potentials' estimates, so one may have been missed. Unmeasured cells that seem to be only the host with a little of the guest weren't counted.", "Only the nearest neighbours are listed, so longer bonds may be left out."], "on HSE06": ["Our DFT code then relaxed the perfect cell and seven of the defect's structures in HSE06, on the same lattice. The perfect cell's atoms hardly moved. The valence-band top and the gap of 2.29 eV are HSE06's by our DFT code for the crystal's own cell, whose atoms were relaxed likewise, but on a k-mesh and with its symmetry kept. That hardly changed the gap.", "At each structure's end our DFT code searched for a lower electronic state, with the net spin free. The atoms were held in that search, so it can miss a state that is lower only once they have moved. For the states that count it found none more than 0.03 eV lower.", "At a charge of +1 the defect was also relaxed from the structure and spin that it has in DD-RSH-CAM, which gave the state that counts, whose gain on relaxing is from there.", "With r²SCAN, VASP also relaxed the states that are stable or nearly so in a larger supercell, of 96 atoms whose images lie 13.4 Å apart, and corrected them likewise. That changed their energies by −0.26 eV at +2, −0.10 eV at +1, +0.01 eV at 0 and +0.11 eV at −1. HSE06 wasn't run in that cell, and its energies at those charges are given the same changes. A still larger cell might move a level by up to as much again, either way. Any other charge takes the change of the nearest one that was repeated.", "As the Fermi level rises through the gap, the defect's charge goes from +1 to 0. (+1/0) lies 1.00 eV above the valence-band top and 1.29 eV below the conduction-band bottom. No negative state was found to be stable in the gap (though the crossing (0/−1) lies only 0.29 eV inside the conduction band).", "Counting from the valence-band top, the study from r²SCAN's energies, in the same gap, has (+1/0) at 0.58 eV.", "At a charge of +1, with one unpaired electron and 90% of the atoms' spin on one Ni, it has 4 P at 2.40 Å, 2 Al at 2.76 to 2.78 Å and 4 Ga at 2.79 Å. At a charge of 0, it has 3 P at 2.25 to 2.32 Å, 2 Ga at 2.48 Å and 1 Al at 2.56 Å.", "In HSE06 some of the charge is in a band at a charge of +3, so that state is left out.", "The defect's own relaxation in HSE06 gained 0.02 eV at +2, 0.01 eV at +1, 0.01 eV at 0, 0.00 eV at −1 and 0.00 eV at −2.", "At a charge of +1 the defect can capture an electron from the conduction-band bottom, which frees 1.29 eV. The atoms then move, by 3.8 amu^½ Å in mass-weighted distance, and give 0.19 eV to phonons, so the emission peaks at 1.09 eV. Of that relaxation, 0.04 eV is the correction for the cell's size, mostly for the ions' polarisation beyond it. The motion and its forces are only those within the cell. By the forces that set off that motion, the phonons' mean energy is 27 meV, and so the Huang–Rhys factor is 7.1. That makes the band 0.17 eV wide at half its height in the cold, and 0.25 eV at 300 K. The two states' parabolas cross 1.5 eV up, which is the classical barrier to capture without light. Any error in HSE06's gap passes into these energies. Stiff modes rule the phonons' mean energy, so the Huang–Rhys factor is a lower bound. This isn't the light of a transition within Ni's own d or f shells, which wasn't calculated. This hybrid's light, as it's calculated here, wasn't checked against measurement.", "Where Ni has a partly filled d or f shell, its levels are less sure, since its starting structures and spins come from semilocal functionals, and a hybrid too can misplace such a shell.", "Only the nearest neighbours are listed, so longer bonds may be left out."], "on DD-RSH-CAM": ["Our DFT code then relaxed the perfect cell and seven of the defect's structures in DD-RSH-CAM, on the same lattice. The perfect cell's atoms moved by up to 0.01 Å, which gained 0.01 eV, and the defect's structures were given the same moves beforehand. The valence-band top and the gap of 2.38 eV are DD-RSH-CAM's by our DFT code for the crystal's own cell, whose atoms were relaxed likewise, but on a k-mesh and with its symmetry kept. That widened the gap by 0.01 eV. DD-RSH-CAM's share of exact exchange falls from 100% at short range to 11% at long range, which is the inverse of the crystal's electronic permittivity, and is half way between at 0.4 Å.", "At each structure's end our DFT code searched for a lower electronic state, with the net spin free. The atoms were held in that search, so it can miss a state that is lower only once they have moved. At a charge of −1 the state that counts is that search's, with one unpaired electron, and lies 0.41 eV below the state with one unpaired electron from which the search began, which is part of its gain on relaxing. At a charge of −2 the state that counts is that search's, with opposed moments and no net spin, and lies 0.38 eV below the state with no net spin from which the search began, which is part of its gain on relaxing.", "At a charge of +1 the defect was also relaxed from the structure and spin that it has in HSE06, which gave no clearly lower state that it holds tightly.", "With r²SCAN, VASP also relaxed the states that are stable or nearly so in a larger supercell, of 96 atoms whose images lie 13.4 Å apart, and corrected them likewise. That changed their energies by −0.26 eV at +2, −0.10 eV at +1, +0.01 eV at 0 and +0.11 eV at −1. DD-RSH-CAM wasn't run in that cell, and its energies at those charges are given the same changes. A still larger cell might move a level by up to as much again, either way. Any other charge takes the change of the nearest one that was repeated.", "Its levels in DD-RSH-CAM aren't settled, since at a charge of −1 a carrier has a wide orbital, which in so small a cell gains up to 0.2 eV too much by exchange with itself.", "Counting from the valence-band top, the study from r²SCAN's energies, in HSE06's gap of 2.3 eV, has (+1/0) at 0.58 eV.", "These further numbers aren't settled. By DD-RSH-CAM's own states, at +3, +2, +1, 0, −1 and −2, (+2/+1) lies 0.51 eV above the valence-band top, and (+1/−1) lies 0.04 eV below the conduction-band bottom. The energy of so spread an electron depends on the cell. At its one k-point, the perfect crystal's lowest empty level lies 0.28 eV above the conduction-band bottom, and the electron gains up to 0.21 eV by exchange with itself."]}, "run_times": ["HSE06 single point, with a search for lower states, in our DFT code, 2 runs (48 to 49 atoms): 100 to 119 s each on 8 vCPUs (AMD EPYC, Intel Xeon).", "HSE06 relaxation, with a search for lower states, in our DFT code, 8 runs (48 to 49 atoms): 170 to 1,693 s each on 8 vCPUs (AMD EPYC, Intel Xeon).", "HSE06 band edges of the host in our DFT code, 2 runs (8 atoms): 13 s each on 16 vCPUs (AMD EPYC).", "HSE06 relaxation of the host's own cell in our DFT code (8 atoms): 9 s on 8 vCPUs (AMD EPYC).", "DD-RSH-CAM single point, with a search for lower states, in our DFT code (48 atoms): 170 s on 8 vCPUs (Intel Xeon).", "DD-RSH-CAM relaxation, with a search for lower states, in our DFT code, 8 runs (48 to 49 atoms): 154 to 12,913 s each on 8 vCPUs (AMD EPYC, Intel Xeon).", "DD-RSH-CAM band edges of the host in our DFT code, 2 runs (8 atoms): 11 s each on 16 vCPUs (AMD EPYC).", "DD-RSH-CAM relaxation of the host's own cell in our DFT code (8 atoms): 35 s on 8 vCPUs (Intel Xeon).", "HSE06 single point of a reference in our DFT code (1 atoms): 94 s on 8 vCPUs (AMD EPYC).", "r²SCAN single point, with a search for lower states, in our DFT code, 3 runs (48 to 49 atoms): 41 to 87 s each on 8 vCPUs (AMD EPYC, Intel Xeon).", "r²SCAN single point of a reference in our DFT code (1 atoms): 4 s on 8 vCPUs (AMD EPYC).", "G₀W₀ of the host in our DFT code (8 atoms): 17 s on 16 vCPUs (AMD EPYC).", "G₀W₀ of a doped supercell in our DFT code (49 atoms): 46 s on 16 vCPUs (Intel Xeon)."]}